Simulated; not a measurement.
{"formula": "K3Sc3US8", "space_group": "R-3m", "property": "magnetic ground state among collinear orders", "method": {"name": "r²SCAN+rVV10", "program": "dft", "known_error": "On compounds of Ce, Yb and the actinides in our tests, it told rightly whether a magnet has a net moment or is an antiferromagnet in 29 of 41, and gave moments to 30 of 43 that have no magnetic order. Its competing phases and elements may have used any of our builds. Put on one zero, their energies agreed within 0.13 meV per atom in nine of ten, but about one magnetic run in fifty ended in another state."}, "notes": ["The moments are spins alone, and a site's is that within a sphere whose radius is about 0.4 of its atom's shortest bond.", "The values with spin–orbit coupling rest on a further run, with no atom moved and the spins started along c. All the others leave it out. A small change in an actinide's spin doesn't show that the coupling matters little.", "A partly filled 5f shell has several states in r²SCAN, and a calculation can end in one that is up to 0.1 eV per atom above the lowest, with another gap and another ranking of the magnetic orders.", "The moments on uranium are the spins alone, without the orbital moment, which opposes the spin and is usually as large or larger. The real moments on uranium, and their order, may be quite different, or they may vanish.", "The fillings of the 5f orbitals in these states weren't compared, so some of the difference between them may not be a coupling of the spins.", "r²SCAN puts the filled 5f levels of uranium too high and the empty ones too low, so the real gap may be much wider than r²SCAN's."], "caution": "Some of these results are doubtful; see the notes after them.", "values": {"magnetic_order": "antiferromagnetic", "kind_of_order_is_decided_in_this_method": true, "net_moment_μB_per_formula_unit": 0.0, "site_moments_μB": {"U": [1.87, -1.87]}, "with_spin_orbit": {"sizes_of_spin_moments_μB": {"U": 1.73}}, "without_it_on_the_same_k_points": {"sizes_of_spin_moments_μB": {"U": 1.87}}, "list_of_orders_from_another_structure_or_filling": [{"order": "the ground state's order (spins opposed in half of the U–U pairs at 7.65 Å and none at 8.54 Å)", "energy_meV_per_magnetic_atom": -65}, {"order": "spins opposed in none of the U–U pairs at 7.65 Å and all at 8.54 Å", "energy_meV_per_magnetic_atom": -45}, {"order": "spins opposed in all of the U–U pairs at 7.65 Å and all at 8.54 Å", "energy_meV_per_magnetic_atom": -1.5}, {"order": "spins opposed in all of the U–U pairs at 7.65 Å and none at 8.54 Å", "energy_meV_per_magnetic_atom": -1.3}, {"order": "parallel spins", "energy_meV_per_magnetic_atom": 0}]}, "structure": {"cell": {"a": 7.664, "c": 21.927}, "sites": [["K", "9d", 0.5, 0, 0.5], ["Sc", "9e", 0.5, 0, 0], ["U", "3a", 0, 0, 0], ["S", "6c", 0, 0, 0.2693], ["S", "18h", 0.161, 0.839, 0.6014]], "relaxed_in": "r²SCAN+rVV10", "starting_structure": "a calculated one from the Alexandria database"}, "ground_state": {"method": "r²SCAN+rVV10", "program": "dft", "energy_above_hull_meV_per_atom": 13}, "notes_on_the_results": {"notes": ["By their coarse meshes of k-points, the list's energies can be several meV off.", "The runs in the list of orders had another structure, spin state or filling of the orbitals than the ground state, so their energies don't measure the coupling of its spins.", "Spins are opposed in 2/3 of the U–U pairs at 7.66 Å and in 1/3 at 8.54 Å. The spins form alternating (101) layers, 6.4 Å apart. With its spins parallel, the net moment is 2.00 μB per formula unit, which counts the spin outside the spheres too.", "This is the lowest state found from 12 collinear starts. The list's distances and energies, per U, are from rougher runs with fewer k-points, on one structure close to the final one. With the two compared states relaxed and with the full k-points, this state lies 22 meV per U below parallel spins. In the list, the state at 0 is a metal.", "Parallel spins gain 58 meV per U on leaving the crystal's symmetry, under which the electrons share a degenerate level's orbitals equally. That comes from filling some of those orbitals rather than others, together with the distortion, and mostly from the filling if the atoms hardly move. The comparison of the orders allows for it.", "Spin–orbit coupling, which the search of orders leaves out, splits an f shell's levels by itself, so the real crystal may gain nothing by distorting.", "A distortion to a lower symmetry strains the crystal by up to 0.3%, which is averaged out in the structure that is given."]}}